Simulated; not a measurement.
{"formula": "Ba2NiRhO6", "space_group": "Fm-3m", "property": "surface energy and band edges", "of": {"face": "(1 1 0)", "termination": "2 O, with Ba2NiRhO2 at 1.37 Å beneath it as cut"}, "method": {"name": "r²SCAN+U (U = 2.4 eV on Ni) on a slab, with HSE06 for the band edges that are marked so", "program": "dft", "known_error": "Magnets with a gap are untested, and on ten faces of other crystals ionisation energies were on average 0.8 eV too low in r²SCAN and 0.4 eV off in HSE06, and up to 1.7 and 1.1 too low. No slab in those tests had a U."}, "notes": ["The slab was started in the crystal's magnetic order, and no other was tried at the face.", "The band edges are the crystal's own, and leave out the face's states in the gap.", "The moments are sizes, for each element's outermost atoms, however deep those lie. Each is within a sphere whose radius is about 0.4 of its atom's shortest bond, so a change in that bond at the face changes the value by that alone.", "The cut parts a slightly buckled plane of atoms, and a face that ends in the whole plane can have very different values.", "The cut breaks 26.3 Ba–O (2.84 Å) and 8.8 Ni–O (2.07 Å) bonds per nm², for the two new faces together.", "With a U, the d or f electrons at a face may have several states, and no other was sought.", "The slab is bare and stoichiometric. A learned potential (PET-OMat) chose its cut and starting positions, from which r²SCAN+U relaxed it, with its middle held. A reconstruction may have been missed.", "The remaining notes are on the crystal's structure and ground state.", "r²SCAN+U can choose the wrong magnetic order, or give one to a crystal that really has none."], "caution": "The crystal's structure or ground state is in some doubt; see the notes after the results.", "values": {"surface_energy_J_per_m2": 1.07, "ionisation_energy_eV": 6.06, "electron_affinity_eV": 5.53, "ionisation_energy_hse06_eV": 6.56, "electron_affinity_hse06_eV": 5.32, "gap_at_face_eV": 0.29, "filled_surface_states_above_valence_top_eV": 0.24, "tensile_surface_stress_averaged_over_directions_N_per_m": 0.1, "outer_atoms_move_out_from_slab_middle_A": {"O": -0.08}, "moment_within_spheres_of_topmost_atoms_μB": {"Rh": 1.06, "Ni": 1.58}, "their_moment_within_spheres_in_the_crystal_μB": {"Rh": 1.23, "Ni": 1.71}}, "structure": {"cell": {"a": 8.026}, "sites": [["Ba", "8c", 0.25, 0.25, 0.25], ["Ni", "4a", 0, 0, 0], ["Rh", "4b", 0.5, 0.5, 0.5], ["O", "24e", 0.2581, 0, 0]], "relaxed_in": "r²SCAN+U (U = 2.4 eV on Ni)", "starting_structure": "a calculated one from the Alexandria database", "slab": {"atoms": 120, "thickness_A": 17.0, "surface_cell": {"a": 5.67, "b": 16.08, "gamma": 90.0}}}, "ground_state": {"method": "r²SCAN+U", "program": "dft", "energy_above_hull_meV_per_atom": 19, "magnetic_order": "antiferromagnetic"}, "notes_on_the_results": {"notes": ["The remaining notes are on the crystal's structure and ground state.", "In its magnetic order, a distortion shifts atoms by up to 0.01 Å, which is averaged out in the structure that is given.", "The crystal has moments on Rh, which has no U, and in our tests on such compounds the gap in r²SCAN+U was typically a third of HSE06's.", "The ground state leaves out spin–orbit coupling, which is strong on Rh, and can change or remove the moments, and with them the order and any gap."]}, "run_times": {"this_property": ["The learned potential PET-OMat, first guess at the structure, which DFT may not use (40 atoms): 14 s on 4 vCPUs (AMD EPYC).", "The learned potential PET-OMat, screening and relaxations of candidate slabs, 4 runs: from 62 s (at most 96 atoms, 1 face) to 6.5 min (at most 200 atoms, 4 faces) on 16 vCPUs, summing to 12 min.", "r²SCAN+U single point, 2 runs (200 atoms, spin-polarised, cell with vacuum): 13 min (10 k-points) and 18 min (30 k-points) on 32 vCPUs (Intel Xeon).", "r²SCAN+U single point, 21 runs (spin-polarised): from 18 s (40 atoms, 75 k-points) to 18 min (200 atoms, 10 k-points, cell with vacuum) on 16 vCPUs, summing to 57 min.", "r²SCAN+U relaxation in a fixed cell, 10 runs (spin-polarised, cell with vacuum): from 39 s (40 atoms, 16 k-points, 5 steps) to 11 min (200 atoms, 8 k-points, 5 steps) on 16 vCPUs, summing to 39 min.", "r²SCAN+U single point with band energies, 4 runs (spin-polarised): from 15 s (40 atoms, 36 k-points, bands at 1 k-point) to 14 min (200 atoms, 10 k-points, bands at 13 k-points, cell with vacuum) on 16 vCPUs (AMD EPYC), summing to 28 min.", "r²SCAN+U single point with band energies (40 atoms, 16 k-points, bands at 1 k-point, spin-polarised): 29 s on 4 vCPUs (AMD EPYC).", "HSE06 single point with band energies (40 atoms, 16 k-points, bands at 2 k-points, spin-polarised): 42 s on 32 vCPUs (AMD EPYC).", "HSE06 single point, 4 runs (spin-polarised, cell with vacuum): from 4.1 min (40 atoms, 16 k-points) to 14 min (120 atoms, 3 k-points) on 16 vCPUs (AMD EPYC), summing to 31 min.", "Together these used 61 vCPU-hours.", "These runs were for 5 cuts of its faces together."]}}